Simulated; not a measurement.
{"formula": "V2W3Mo", "space_group": "C2/m", "property": "Bader charges", "method": {"name": "r²SCAN, with Bader's analysis of the density", "program": "our DFT code", "known_error": "In our tests on over 100 crystals, our DFT code's and VASP's mean charges of an element differed by 0.01 e in the median, and by about 0.3 e at most, in perchlorates, where our DFT code's match a calculation with all the electrons."}, "notes": ["Sites are numbered by element in the order of the structure's list, and are given only where an element's atoms differ by 0.05 e or more.", "A Bader charge is not an oxidation state: in a salt it's usually smaller, and in an alloy it also counts how the atoms share the space.", "Our own script averages the atoms' charges, and gives any maximum of the density on a bond between two like atoms of a non-metal or metalloid to those atoms.", "Electrons between the atoms, as in an electride, count as an atom's unless the density has a maximum there.", "The values leave out spin–orbit coupling."], "structure": {"cell": {"a": 15.81, "b": 3.107, "c": 8.75, "beta": 123.38}, "sites": [["V", "4i", 0.0845, 0, 0.2085], ["V", "4i", 0.2502, 0, 0.6218], ["W", "4i", 0.0826, 0, 0.7084], ["W", "4i", 0.2482, 0, 0.1271], ["W", "4i", 0.4134, 0, 0.5427], ["Mo", "4i", 0.4178, 0, 0.0387]], "relaxed_in": "r²SCAN", "starting_structure": "a calculated one from the Alexandria database"}, "values": {"mean_charges_e": {"V": 0.6, "W": -0.3, "Mo": -0.3}, "charges_of_unlike_sites_e": {"V1": 0.63, "V2": 0.57, "W1": -0.09, "W2": -0.28, "W3": -0.53}, "mean_basin_volumes_Å3": {"V": 11.3, "W": 16.9, "Mo": 16.4}}, "ground_state": {"method": "r²SCAN", "program": "our DFT code", "energy_above_hull_meV_per_atom": 26, "magnetic_order": "none"}, "run_times": {"this_property": ["Our DFT code, r²SCAN single point with Bader charges (12 atoms, 540 k-points): 29 s on 16 vCPUs (AMD EPYC)."]}}